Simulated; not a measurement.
{"formula": "Ga4As3N", "space_group": "P-43m", "property": "core-level shift in X-ray photoemission", "of": {"line": "As 3d", "reference": "arsenic, in space group 166"}, "method": {"name": "r²SCAN without spin–orbit coupling, with a core electron taken out of one atom in a supercell of 32 atoms, and the valence electrons relaxed (ΔSCF). Our own script subtracts the reference crystal's result", "program": "VASP 6.6.1", "known_error": "In our tests on 43 lines of metals it missed the measured shifts by 0.3 eV on average, and Pd's and Pt's in intermetallics were about 0.6 too high."}, "notes": ["A positive shift is a higher binding energy than the reference's. The initial-state part is from the level's depth in the ground state, and the screening part is positive where the hole is screened less well than in the reference. Satellites, vibrations and surfaces are left out.", "The level's depth is from the crystal's own cell, and the screening part from two runs of the supercell with the same settings, with the hole and without. There the hole's atom is a species of its own, and the others may have softer PAW files.", "The reference was calculated at its measured structure."], "caution": "Some of these results are doubtful; see the notes after them.", "values": {"binding_energy_from_the_fermi_level_eV": 40.05, "binding_energy_shift_eV": -1.65, "initial_state_part_eV": -1.73, "screening_part_eV": 0.09, "counted_from": "the Fermi level", "reference_counted_from": "the Fermi level"}, "structure": {"cell": {"a": 5.374}, "sites": [["Ga", "4e", 0.2226, 0.2226, 0.2226], ["As", "3c", 0, 0.5, 0.5], ["N", "1a", 0, 0, 0]], "relaxed_in": "r²SCAN", "starting_structure": "an ordered model of a disordered alloy, made by putting other elements into a structure from the Materials Project or the Crystallography Open Database and relaxing it with the learned potential PET-OMat"}, "ground_state": {"method": "r²SCAN", "program": "our DFT code", "energy_above_hull_meV_per_atom": 221, "magnetic_order": "none"}, "notes_on_the_results": {"notes": ["The crystal has too few states at the Fermi level to take the hole's electron, so the supercell is left charged, with no correction for that. The energies may be too low by 0.1 to 0.3 eV.", "In the supercell of the reference, arsenic, the hole raises the Fermi level by 0.2 eV, so these energies may all be too low by up to that much.", "The remaining notes are on the crystal's structure and ground state.", "The ground state's bands, in r²SCAN, touch or overlap only slightly, and that functional can close a real gap."]}, "run_times": {"this_property": ["VASP, r²SCAN ground state with its core levels, 2 runs: 33 s (2 atoms, 5,488 k-points) and 51 s (8 atoms, 9×9×9 k-mesh) on 16 vCPUs (AMD EPYC).", "VASP, r²SCAN ΔSCF core-level binding energy from a ground state and a core-hole run, 3 runs (32 atoms): from 1.8 min (32 k-points) to 2.6 min (28 k-points) on 16 vCPUs, summing to 6.2 min.", "Together these used 2.0 vCPU-hours.", "Its runs, timed or not, include those on its reference."]}}